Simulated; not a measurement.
{"formula": "LiCrGe2O6", "space_group": "P2_1/c", "property": "the elastic constants, and the bulk, shear and Young's moduli, in a hybrid", "method": {"name": "small strains in a hybrid, starting from the crystal as relaxed in PBE0", "program": "dft", "run_in": "PBE0", "as_run": ["The DFT code strained the relaxed crystal in PBE0. Its stresses aren't corrected for its coarse k-mesh, since we make no such correction for a magnetic insulator."], "in_general": "The crystal is strained slightly along each independent direction, in the hybrid that relaxed it and its own magnetic order. Each cell's atoms are relaxed on a coarse k-mesh, and r²SCAN's change of stress on a fine one corrects for that, except in a magnetic or correlated insulator, or where a strain nearly closes r²SCAN's gap. The moduli are Hill's means at 0 K. The DFT code relaxes the crystal and each strained cell's atoms, and gives the stresses. Our own scripts combine them and fit the constants."}, "notes": ["The DFT code strained the relaxed crystal in PBE0. Its stresses aren't corrected for its coarse k-mesh, since we make no such correction for a magnetic insulator."], "structure": {"cell": {"a": 9.519, "b": 8.744, "c": 5.359, "beta": 102.92}, "sites": [["Li", "4e", 0.2454, 0.0073, 0.466], ["Cr", "4e", 0.2489, 0.6591, 0.4624], ["Ge", "4e", 0.0536, 0.1583, 0.8226], ["Ge", "4e", 0.4525, 0.1562, 0.2272], ["O", "4e", 0.1113, 0.1896, 0.154], ["O", "4e", 0.1328, 0.5061, 0.2464], ["O", "4e", 0.137, 0.6679, 0.7427], ["O", "4e", 0.3579, 0.6681, 0.1862], ["O", "4e", 0.3827, 0.208, 0.4928], ["O", "4e", 0.3845, 0.5245, 0.6697]], "relaxed_in": "PBE0", "starting_structure": "a measured one from the Crystallography Open Database"}, "values": {"bulk_modulus_in_GPa": 107, "shear_modulus_in_GPa": 64, "Young's_modulus_in_GPa": 161}, "notes_on_the_results": {"notes": ["Elastic constants in GPa (atoms relaxed under strains of about 1%, x along a and y in the plane of a and b): C₁₁ = 203, C₁₂ = 85.1, C₁₃ = 66.1, C₂₂ = 180, C₂₃ = 57.6, C₃₃ = 172, C₄₄ = 65.3, C₅₅ = 72.0, C₆₆ = 74.1, C₁₅ = 4.9, C₂₅ = 0.0, C₃₅ = −13.5, C₄₆ = 1.5.", "A polycrystal, by Hill's mean: bulk modulus 107 GPa, shear modulus 64.5 GPa, Young's modulus 161 GPa, Poisson's ratio 0.25."]}, "run_times": {"this_calculation": ["PBE0 relaxation in a fixed cell for the elastic constants, 6 runs (40 atoms, 16 k-points, spin-polarised): from 78 s to 2.0 min (both of those: 5 steps) on 32 vCPUs (AMD EPYC), summing to 9.7 min.", "PBE0 relaxation in a fixed cell for the elastic constants, 3 runs (40 atoms, 16 k-points, spin-polarised, 5 steps): 3.6 to 4.1 min each on 16 vCPUs (Intel Xeon), summing to 11 min.", "Together these used 8.2 vCPU-hours."]}}